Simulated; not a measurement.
{"formula": "BaGeN2", "space_group": "I-42d", "property": "phonon spectrum", "method": {"name": "harmonic phonons by finite displacements in r²SCAN", "program": "Our DFT code for the forces and phonopy 4.13 for the dynamical matrices, with our own scripts for the force constants, their interpolation and the sums", "known_error": "In our tests of r²SCAN, 11 of 136 crystals with a measured structure had an imaginary mode, and in 7 crystals whose lowest mode was at 20i to 73i cm⁻¹, VASP's lay within 9 cm⁻¹ of it. Those tests had phonopy's usual interpolation, and not this one, which hasn't been tested against measurement. It's least sure for the softest sound waves, which it can make too stiff or too soft, above all in layers, chains or molecules."}, "notes": ["The force constants are from frozen waves at 4 distinct wavevectors, on a superlattice that is at least 11 Å across.", "The LO–TO splitting is from Born charges and ε∞ found by perturbation theory in our DFT code with r²SCAN.", "The zone's boundary is listed only where a wave doubles the cell.", "A negative frequency is an imaginary one.", "Wavevectors q are in the reciprocal axes of the conventional cell.", "The remaining notes are on the crystal's structure and ground state.", "The gap in r²SCAN is typically 20 to 30% too narrow, by our tests."], "caution": "Some of these results are doubtful; see the notes after them.", "structure": {"cell": {"a": 5.818, "c": 7.453}, "sites": [["Ba", "4a", 0, 0, 0], ["Ge", "4b", 0, 0, 0.5], ["N", "8d", 0.3721, 0.25, 0.125]], "relaxed_in": "r²SCAN", "starting_structure": "a calculated one from the Alexandria database"}, "values": {"has_imaginary_modes": true, "most_imaginary_frequency_cm-1": -39, "most_imaginary_at": "q = (0, 0, 1)", "highest_frequency_cm-1": 793, "optical_frequencies_at_gamma_cm-1": [112, 118, 118, 123, 134, 134, 189, 189, 296, 296, 302, 307, 326, 418, 470, 470, 523, 680, 723, 723, 789], "frequencies_at_zone_boundary_cm-1": {"q = (0, 0, 1)": [-39, -39, 88, 88, 123, 123, 124, 124, 211, 211, 237, 237, 273, 273, 368, 368, 475, 475, 519, 519, 705, 705, 779, 779], "q = (1/2, 1/2, 0)": [57, 57, 95, 95, 117, 117, 157, 157, 205, 205, 229, 229, 269, 269, 338, 338, 442, 442, 538, 538, 698, 698, 789, 789], "q = (1/2, 0, 1/2)": [61, 67, 72, 96, 97, 124, 139, 158, 214, 218, 226, 249, 266, 295, 333, 336, 408, 491, 503, 548, 694, 717, 771, 793]}, "dispersion_cm-1": {"(ζ, 0, 0)": {"ζ = 0": [0, 0, 0, 112, 118, 120, 123, 134, 162, 189, 195, 296, 302, 306, 307, 326, 418, 470, 523, 569, 680, 723, 788, 789], "ζ = 1/4*": [27, 44, 81, 103, 103, 126, 133, 142, 160, 209, 213, 270, 297, 298, 315, 330, 415, 469, 519, 567, 682, 721, 785, 791], "ζ = 1/2*": [43, 58, 79, 102, 126, 129, 137, 156, 180, 218, 235, 238, 283, 289, 331, 335, 421, 468, 515, 559, 688, 716, 780, 790], "ζ = 3/4*": [32, 55, 74, 83, 121, 126, 138, 157, 182, 209, 235, 261, 266, 274, 355, 356, 447, 471, 517, 540, 699, 709, 778, 783], "ζ = 1": [-39, -39, 88, 88, 123, 123, 124, 124, 211, 211, 237, 237, 273, 273, 368, 368, 475, 475, 519, 519, 705, 705, 779, 779]}, "(ζ, ζ, 0)": {"ζ = 0": [0, 0, 0, 112, 118, 120, 123, 134, 162, 189, 195, 296, 302, 306, 307, 326, 418, 470, 523, 569, 680, 723, 788, 789], "ζ = 1/8*": [35, 36, 54, 105, 106, 122, 136, 140, 158, 197, 205, 284, 295, 302, 310, 332, 417, 469, 521, 568, 681, 720, 787, 790], "ζ = 1/4*": [58, 62, 91, 96, 102, 122, 144, 153, 156, 209, 226, 259, 276, 298, 318, 337, 418, 464, 519, 564, 685, 714, 786, 792], "ζ = 3/8*": [59, 62, 96, 101, 112, 115, 150, 160, 178, 214, 233, 241, 258, 287, 330, 338, 428, 455, 524, 553, 690, 706, 787, 791], "ζ = 1/2": [57, 57, 95, 95, 117, 117, 157, 157, 205, 205, 229, 229, 269, 269, 338, 338, 442, 442, 538, 538, 698, 698, 789, 789]}, "(0, 0, ζ)": {"ζ = 0": [0, 0, 0, 112, 118, 118, 134, 134, 154, 189, 189, 296, 296, 302, 307, 418, 423, 470, 470, 523, 723, 723, 738, 789], "ζ = 1/4*": [35, 35, 48, 106, 106, 109, 139, 139, 150, 199, 199, 288, 294, 294, 318, 405, 437, 476, 476, 518, 720, 720, 741, 790], "ζ = 1/2*": [46, 46, 84, 98, 98, 102, 140, 140, 149, 217, 217, 268, 289, 289, 332, 393, 451, 492, 492, 505, 714, 714, 749, 791], "ζ = 3/4*": [-11, -11, 91, 93, 111, 111, 134, 134, 175, 231, 231, 242, 280, 280, 349, 382, 462, 490, 510, 510, 708, 708, 764, 789], "ζ = 1": [-39, -39, 88, 88, 123, 123, 124, 124, 211, 211, 237, 237, 273, 273, 368, 368, 475, 475, 519, 519, 705, 705, 779, 779]}}, "density_of_states": {"bin_width_cm-1": 40, "percent_of_modes": [1, 10, 11, 11, 5, 8, 9, 5, 7, 1, 4, 4, 4, 5, 0, 0, 0, 8, 0, 8], "percent_imaginary": 0.1}, "mean_frequency_cm-1": null, "zero_point_energy_meV_per_atom": null, "vibrational_entropy_J_per_K_mol_atoms": null, "isochoric_heat_capacity_J_per_K_mol_atoms": null}, "ground_state": {"method": "r²SCAN", "program": "our DFT code", "energy_above_hull_meV_per_atom": 60, "magnetic_order": "none"}, "notes_on_the_results": {"notes": ["For the interpolation, each force constant, apart from the dipoles' part, which is summed by Ewald's method, is shared among its pair's periodic images, with weights that fall as the seventh power of their distance, and the shares are then adjusted to meet Born and Huang's conditions of rotational invariance and zero stress. That leaves the modes at the superlattice's own wavevectors as they were calculated.", "There are imaginary modes at 1 of the 4 wavevectors that were calculated. The lowest calculated mode is 39i cm⁻¹ at the zone-boundary point q = (0, 0, 1). It has 67% of its kinetic energy on Ba and 24% on N, and moves the atoms mostly perpendicular to c. N moves furthest. So the crystal would distort at 0 K, unless zero-point motion prevents it. Heat can make such a structure stable, which harmonic phonons can't show.", "The optical frequencies at Γ are without the shift of the longitudinal modes, which takes none above the highest.", "The sums over the modes don't count as values, since they need every mode to be real. With every imaginary mode taken as a real one of the same size, the sums over the zone give a mean frequency of 328 cm⁻¹, a zero-point energy of 60.9 meV per atom, and at 298 K an entropy of 24.0 and a heat capacity of 19.6 J/(K·mol of atoms). The lowest gap in the spectrum runs from 569 to 680 cm⁻¹.", "The dispersion's lines are in the reciprocal axes of the conventional cell, and run from Γ up to the wave that doubles the primitive cell. A point with * is interpolated, which is least sure for the lowest branches, and can make a real mode imaginary, or an imaginary one real. At ζ = 0 the longitudinal modes have their shift for that direction.", "The remaining notes are on the crystal's structure and ground state.", "The crystal lies 60 meV per atom above another structure of this formula, one built by analogy with a form of BaSiN₂, in space group Cmce."]}, "run_times": {"this_property": ["Our DFT code, r²SCAN single point, 31 runs: from 12 s (8 atoms, 128 k-points) to 36 s (16 atoms, 64 k-points) on 4 vCPUs (Intel Xeon), summing to 15 min.", "Our DFT code, r²SCAN DFPT permittivity and Born charges with their ground state (8 atoms, 75 k-points, further k-points of its own for the field's response): 26 s on 4 vCPUs (Intel Xeon).", "phonopy, phonon spectrum and thermal properties from given force constants (8 atoms): 2 s on 4 vCPUs (Intel Xeon).", "phonopy, phonon spectrum and thermal properties from given force constants (8 atoms): 11 s on 1 vCPU (Intel Xeon).", "phonopy, phonon density of states from given force constants (8 atoms): 4 s on 1 vCPU (Intel Xeon).", "phonopy, phonon dispersion from given force constants (8 atoms): 1 s on 1 vCPU (Intel Xeon).", "Together these used 63 vCPU-minutes."]}}